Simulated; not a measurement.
{"formula": "BaLa2ZnS5", "space_group": "I4/mcm", "property": "point defect", "of": {"defect": "N on S's site", "site": ["S", "16l", 0.1495, 0.6495, 0.3633]}, "method": {"name": "r²SCAN supercell at one k-point, searched from several starting structures in PBEsol, corrected for its size, and set against HSE06's band edges", "program": "VASP 6.6.1, with our DFT code for the band edges and the permittivity, and pydefect 0.10.1 for the correction", "known_error": "Twenty-four acceptors' levels were 0.26 eV from measured ones on average, and mostly too deep; formation energies were 0.5 eV off for Schottky and Frenkel pairs, nearly all in halides, and a like calculation of neutral oxygen vacancies was 0.8 eV off."}, "notes": ["N₂ is taken as no richer than at 1000 K and 1 bar, and all else is at 0 K.", "Only the nearest neighbours are listed, so longer bonds may be left out.", "The remaining notes are on the crystal's structure and ground state.", "The gap in r²SCAN is typically 20 to 30% too narrow, by our tests."], "caution": "Some of these results are doubtful; see the notes after them.", "values": {"host_band_gap_eV": 2.33, "stable_charges": [2, 1, -1], "transition_levels": [{"charges": "+2/+1", "above_valence_band_eV": 0.57, "below_conduction_band_eV": 1.76}, {"charges": "+1/-1", "above_valence_band_eV": 0.81, "below_conduction_band_eV": 1.52}], "formation_energy_with_fermi_level_at_valence_band_top_eV": {"+3": 0.93, "+2": 0.78, "+1": 1.35, "-1": 2.97}, "formation_energy_with_fermi_level_in_mid_gap_eV": 1.81, "growth_for_these_energies": {"favours_the_defect": "most", "chemical_potentials_from_elements_at_0_K_eV": {"N": -1.03, "S": -2.03}, "in_equilibrium_with": ["N₂ gas at 1000 K and 1 bar", "solid BaLa₂S₄ (structure by analogy)", "solid BaS from the Materials Project", "solid LaZn₁₃ from the Materials Project"]}, "unpaired_electrons": {"+2": 1, "+1": 0, "-1": 0}}, "structure": {"cell": {"a": 8.009, "c": 13.671}, "sites": [["Ba", "4a", 0, 0, 0.25], ["La", "8h", 0.1632, 0.6632, 0], ["Zn", "4b", 0, 0.5, 0.25], ["S", "4c", 0, 0, 0], ["S", "16l", 0.1495, 0.6495, 0.3633]], "relaxed_in": "r²SCAN", "starting_structure": "a measured one from the Crystallography Open Database"}, "ground_state": {"method": "r²SCAN", "program": "our DFT code", "energy_above_hull_meV_per_atom": 0, "magnetic_order": "none"}, "notes_on_the_results": {"notes": ["Charges from +3 to −1 were calculated, in a supercell of 72 atoms whose images lie 11.3 Å apart. There, at one mean-value k-point, away from Γ, VASP relaxed 21 defect structures with PBEsol, and then, with r²SCAN, the best at each charge that the defect held. A relaxation stops, often at its first step in the second functional, once it is predicted to gain under 4 meV more in the first or 8 meV in the second, and that gain is counted. One that runs out of steps may have up to 50 meV left. The size correction (after Kumagai and Oba) uses a static permittivity of 20 to 22 by axis. Of two sites it is on the one that is lowest at a charge of −1, by 1.15 eV in PBEsol. Its other charges were started only there, and on another site its levels may differ.", "Aligned by the mean electrostatic potential, HSE06's valence-band top lies 0.36 eV below r²SCAN's, and its conduction-band bottom 0.13 eV above r²SCAN's, whose gap is 1.84 eV with the supercell's settings. Unless it is said below, a deep level stays put while those edges move, so its depth changes by that edge's shift.", "The level (+1/−1) takes more than one electron at once (negative U), and there the charge 0 lies 0.36 eV higher with its hole self-trapped (and its self-interaction taken out).", "At a charge of −1, it has 1 Zn at 1.98 Å and 3 La at 2.30 to 2.54 Å, where S had 1 Zn at 2.29 Å and 3 La at 2.83 to 3.13 Å, and lies 0.6 Å off the site. At a charge of +1, it has 1 S at 1.76 Å and 2 La at 2.34 to 2.44 Å, where S had 1 Zn at 2.29 Å and 3 La at 2.83 to 3.13 Å (of which 1 La is now 4.22 Å away and 1 Zn is now 3.91 Å away), and lies 1.7 Å off the site. At a charge of +2, with one unpaired electron and 83% of the atoms' spin on one N and one S, it has 1 S at 1.65 Å and 2 La at 2.48 to 2.54 Å, where S had 1 Zn at 2.29 Å and 3 La at 2.83 to 3.13 Å (of which 1 La is now 4.27 Å away and 1 Zn is now 4.00 Å away), and lies 1.8 Å off the site.", "At a charge of +3 it or the atoms near it can rearrange, but the best such structure that was found misses being stable by 0.14 eV where it comes nearest: it has 1 S at 1.58 Å and 2 La at 2.54 to 2.60 Å, where S had 1 Zn at 2.29 Å and 3 La at 2.83 to 3.13 Å (of which 1 La is now 4.58 Å away and 1 Zn is now 4.43 Å away), and lies 2.2 Å off the site.", "The following capture's numbers are only for information, and aren't settled, since one of its two states is never stable. At a charge of 0 the defect can capture an electron from the conduction-band bottom, which frees 1.89 eV. The atoms then move, by 3.1 amu^½ Å in mass-weighted distance, and give 0.71 eV to phonons, so the emission peaks at 1.18 eV. Of that relaxation, 0.18 eV is the correction for the cell's size, mostly for the ions' polarisation beyond it. The motion and its forces are only those within the cell. By the forces that set off that motion, the phonons' mean energy is 38 meV, and so the Huang–Rhys factor is 18. That makes the band 0.39 eV wide at half its height in the cold, and 0.49 eV at 300 K. The two states' parabolas cross 0.49 eV up, which is the classical barrier to capture without light. Any error in HSE06's gap passes into these energies. This capture is at the level (0/−1), 0.44 eV above the valence-band top and 1.89 eV below the conduction-band bottom. That isn't among the levels above, since the state at a charge of 0 misses being stable by 0.36 eV where it comes nearest. In that state the hole traps itself. 46% of its orbital is on one N, with 20% on one S and 13% on one La nearby. The N's bond to Zn, of 1.98 Å, shortens by 0.01 Å, and its 3 bonds to La, of 2.30 to 2.54 Å, lengthen by 0.12 Å.", "Much of the conduction-band bottom lies on La, whose 4f levels r²SCAN misplaces, so the defect's levels are less sure than usual.", "With the Fermi level at the valence-band top, the formation energy is 2.53 eV at a charge of 0. By these runs that charge is never stable."]}, "run_times": {"this_property": ["Our DFT code, r²SCAN single point (18 atoms, 3×3×3 k-mesh): 11 s on 4 vCPUs (AMD EPYC).", "Our DFT code, HSE06 single point with band energies (18 atoms, 3×3×3 k-mesh, bands at 1 k-point): 1.8 min on 16 vCPUs (AMD EPYC).", "Our DFT code, r²SCAN single point with band energies (18 atoms, 75 k-points, bands at 4 k-points): 19 s on 4 vCPUs (AMD EPYC).", "Our DFT code, r²SCAN DFPT Γ-point phonons, permittivity and Born charges with their ground state (18 atoms, 32 k-points, further k-points of its own for the field's response): 43 s on 16 vCPUs (AMD EPYC).", "pydefect, finite-size charge corrections, 31 runs: 2 to 8 s each on 4 vCPUs, summing to 1.7 min.", "Its runs, timed or not, include those on the perfect crystal, and any on an element, but not those behind its hull of competing phases."]}}